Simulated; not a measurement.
{"formula": "NaTl3Cu4Te2O12", "space_group": "C2/m", "property": "lattice thermal conductivity", "of": {"temperature_K": 600}, "method": {"name": "the phonons' Boltzmann equation with three-phonon, four-phonon and isotope scattering but none by spins, and wave-like tunnelling between branches, on forces from r²SCAN", "program": "The DFT code, phono3py 4.13 and FourPhonon 1.3, with our own scripts for the force constants", "known_error": "In our tests near 300 K, some in PBEsol, crystals that were too anharmonic for this method or had imaginary modes came out at 0.3 to 4 times the measured value."}, "notes": ["The crystal is taken as perfectly ordered, and any mixing of its elements on one kind of site, as in a solid solution, would usually lower the conductivity, and greatly if their masses differ widely.", "The forces are those of the antiferromagnetic state that was calculated, at 0 K. Heat that the spins carry is left out, and so is their scattering of phonons. That scattering would lower the lattice's part, above all where the spins are disordered. In our test at 300 K, MnF₂, MnO and MnTe, and NiO and Fe₂O₃ with a U, came out at 0.7 to 1.4 times their measured conductivities, but Cr₂O₃ at 3.4 times.", "An element's sites are numbered in the order in which the structure lists them.", "Wavevectors q are in the reciprocal axes of the conventional cell.", "The vibrations are calculated without spin–orbit coupling, which can shift them with such heavy atoms.", "The remaining notes are on the crystal's structure and ground state.", "r²SCAN binds monovalent Cu in oxides too weakly against divalent Cu and the metal, by about 0.1 eV for each Cu atom in our test against measurement. So it makes Cu₂O unstable against CuO and Cu, though the real one is stable.", "r²SCAN can choose the wrong magnetic order, or give one to a crystal that really has none."], "caution": "Some of these results are doubtful; see the notes after them.", "values": {"conductivity_W_per_m_K": null}, "structure": {"cell": {"a": 13.003, "b": 9.377, "c": 5.236, "beta": 104.82}, "sites": [["Na", "2a", 0, 0, 0], ["Tl", "2b", 0, 0.5, 0], ["Tl", "4h", 0, 0.2501, 0.5], ["Cu", "8j", 0.2368, 0.1639, 0.2594], ["Te", "4i", 0.2128, 0, 0.764], ["O", "4i", 0.1116, 0, 0.4352], ["O", "4i", 0.3046, 0, 0.1333], ["O", "8j", 0.1415, 0.1505, 0.9062], ["O", "8j", 0.1981, 0.3567, 0.352]], "relaxed_in": "r²SCAN", "starting_structure": "a calculated one from the Materials Project"}, "ground_state": {"method": "r²SCAN", "program": "dft", "energy_above_hull_meV_per_atom": 10, "magnetic_order": "antiferromagnetic"}, "notes_on_the_results": {"notes": ["The conductivity isn't settled, since at 600 K the calculated widths of its phonons are on average 14.8% of their frequencies, and we trust this perturbation theory only up to 8%. Without four-phonon scattering, whose calculated rates are unsure once they are so high, the mean width would be 8.0%. The fitted force constants give no imaginary phonon.", "The solution itself came to 0.68 W/(m K), as a mean over directions. That and the figures below may be far off, and count as no values. In our tests, crystals that were too anharmonic mostly came out at 0.4 to 0.9 times their measured conductivities, but CuI at 4 times. The force constants were fitted to the forces in 36 randomly displaced supercells, with Born charges found by perturbation theory with PBEsol+U, on the crystal as relaxed in that, with a U of 7 eV on Cu.", "By direction, the solution came to 0.34 W/(m K) along a, 0.78 along b and 0.91 along c, and its principal values are 0.34, 0.78 and 0.93. The lowest lies 6° from a.", "The heat capacity is 2.78 MJ/(m³ K). In displacements as large as classical thermal motion's, the cubic forces are 23% of the harmonic ones. The strongest bonds set that figure, which says little of a loosely held atom. Over all the modes, most of which carry little heat, the phonons' widths are on average 14.8% of their frequencies, and would be 8.0% without four-phonon scattering. Four-phonon collisions make 32% of the scattering of those that carry the heat.", "Half of the heat is carried by phonons below 150 cm⁻¹, and nine tenths below 442, in a spectrum that reaches 703 and whose widest gap runs from 631 to 689. Half is carried by free paths of over 0.46 nm, in modes that hold 8.4% of the heat capacity. Half is carried by phonons that are faster than 1.3 km/s, and half by those that live longer than 0.34 ps. These medians follow whichever modes still carry the heat, so more scattering can raise them. Those figures are of the mean over directions. In the worst one, half of the heat is carried by modes that hold 1.6% of the heat capacity, and the carriers' velocities have a median component that way of 0.72 km/s, and their lifetimes a median of 0.42 ps. In the best, those are 4.4%, 1.2 km/s and 0.35 ps.", "By frequency, in steps of 100 cm⁻¹ from zero, the shares of the heat are 30, 32, 11, 14, 7 and 5%, with 2% above 600. By branch, counted from the lowest at each wavevector, the first 6 carry 5, 2, 3, 1, 3 and 1%, and the other 60 together 84%.", "These are the 8 modes with the largest shares of the heat on this mesh of 270 wavevectors, each with its number of equivalent wavevectors, its frequency, speed and lifetime, and their joint share: branch 1 at q = (0, 0, 1/9), ×2, 12 cm⁻¹, 1.8 km/s, 5.6 ps, 1.3%; branch 1 at q = (0, 1/5, 0), ×2, 9 cm⁻¹, 1.1 km/s, 10 ps, 1.0%; branch 5 at q = (1/3, 0, 0), ×2, 31 cm⁻¹, 3.0 km/s, 1.0 ps, 0.8%; branch 2 at q = (1/3, 0, 0), ×2, 13 cm⁻¹, 1.5 km/s, 3.9 ps, 0.8%; branch 19 at q = (1/3, 1/5, −1/3), ×4, 135 cm⁻¹, 3.5 km/s, 0.57 ps, 0.7%; branch 19 at q = (2/3, 0, −1/3), ×2, 131 cm⁻¹, 4.1 km/s, 0.66 ps, 0.6%; branch 1 at q = (0, 1/5, 1/9), ×4, 13 cm⁻¹, 1.2 km/s, 2.5 ps, 0.5%; branch 19 at q = (0, 1/5, 1/3), ×4, 134 cm⁻¹, 3.1 km/s, 0.53 ps, 0.5%. The modes nearest Γ also stand for the longer waves that the mesh misses, so their shares, and those of the lowest frequencies, depend on the mesh. The four-phonon rates are sampled at random, so the lifetime and share of a mode that is scattered mostly that way can be far off.", "It would be 19% higher without four-phonon scattering, the same with one isotope of each element, and the same by relaxation times. Tunnelling between modes gives 68% of it, or 0.46 W/(m K), which is left out of the shares of the heat above. In grains of 100 nm, whose walls scatter every phonon, it is 0.68 W/(m K), or 100% as much. That includes 0.46 W/(m K) of tunnelling, which was calculated again with the walls' scattering added to the modes' widths. Of the heat in those grains, tunnelling aside, half is carried below 151 cm⁻¹ and nine tenths below 444, and the lowest three branches carry 10%. With tunnelling, the conductivity within such a grain is 0.34 W/(m K) along a, 0.78 along b and 0.91 along c. Tunnelling isn't calculated again for the mean values without four-phonon scattering and with one isotope of each element, but is held at 0.46 W/(m K).", "By the fitted force constants, the lowest optical mode at Γ is 25 cm⁻¹, moving the atoms mostly along b, with 70% of its kinetic energy on Tl (69% on Tl1) and 11% on Te; and the lowest mode of the waves that double the cell, at q = (0, 0, 1/2), is 10 cm⁻¹, with 98% of its kinetic energy on Tl (64% on Tl1 and 34% on Tl2). Under 40 cm⁻¹ the fit can be off by tens of cm⁻¹, and can hide a weak instability. A mode can be low because its atoms are heavy, so these shares needn't show which atom is held most loosely.", "At 600 K its phonons are strongly damped. Heat then also shifts their frequencies, which is left out, and can change the value by a third or more.", "A separate calculation of its harmonic spectrum, by frozen waves, found no imaginary mode at its own wavevectors.", "The remaining notes are on the crystal's structure and ground state.", "Without a U, the gap in r²SCAN of a compound with moments on an open d shell can be several times too narrow."]}, "run_times": {"this_property": ["Drawing of randomly displaced supercells: 3 s on 4 vCPUs (AMD EPYC).", "r²SCAN single point, 40 runs (spin-polarised): from 32 s (132 atoms, 4 k-points) to 7.8 min (220 atoms, 9 k-points) on 16 vCPUs, summing to 71 min.", "PBEsol+U single point, 2 runs (44 atoms, 18 k-points, spin-polarised): 10 to 16 s each on 16 vCPUs.", "PBEsol+U search for the lowest filling of the orbitals (44 atoms, 4 k-points, spin-polarised, light settings): 28 s on 4 vCPUs (Intel Xeon).", "PBEsol+U relaxation, 2 runs (44 atoms, spin-polarised): 18 s (60 k-points, 2 steps) and 28 s (18 k-points, 8 steps) on 16 vCPUs.", "PBEsol+U single point with band energies, 2 runs (44 atoms, 60 k-points, spin-polarised): 22 s (bands at 18 k-points) and 42 s (bands at 59 k-points) on 16 vCPUs (AMD EPYC).", "PBEsol+U DFPT permittivity and Born charges with their ground state (44 atoms, 45 k-points, further k-points of its own for the field's response, spin-polarised): 4.0 min on 16 vCPUs (Intel Xeon).", "phono3py and FourPhonon, phonon Boltzmann transport with three-phonon scattering and randomly sampled four-phonon processes, after a fit of force constants to given forces (22 atoms, 270 three-phonon q-points): 5.8 min on 16 vCPUs (Intel Xeon).", "Together these used 22 vCPU-hours."]}}